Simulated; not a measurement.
{"material": "amorphous SiO₂/largely crystalline HfO₂ with an oxide layer of 75% Mg and 25% Ca", "family": "dipole layers between amorphous silica and largely crystalline hafnia", "design": {"dopant": "Mg", "codopant": "Ca", "share": 25}, "added_cations_1e14_per_cm2": {"Ca": 1.81, "Mg": 5.44}, "method": "Learned potentials made this structure. NEP89 quenched the two films, and PET-MAD relaxed them, and then, with every mass set to 25 u, melted the middle of the stack at 5000 K, held it at 3200 K for 4.5 ps, cooled it to 1400 K in 9 ps and then to 100 K, and relaxed it. r²SCAN at 500 eV (PAW, Γ point, dipole correction) then relaxed it for up to 12 steps, towards 0.12 eV/Å. Atoms tagged 0 stayed where the potentials put them, and those tagged 2 moved as one body. The undoped stacks' and crystalline oxides' values were calculated beforehand in the DFT code, with the same PAW files. A threshold shift is the vacuum step of a blank, which is the same stack with a layer of HfO₂, less this stack's.", "check_against_measurements": "This method missed its check: for six elements, differences between mean shifts were 0.32 V off, where 0.25 was allowed and predicting no change gives 0.44. That supports a large change's direction, and not its size. The other quantities are unchecked. No measured shift was compared for Ca.", "limits": "There is no silicon channel, gate metal or fixed charge, and the layer was put at the interface by hand. The potentials have no explicit long-range electrostatics. PET-MAD's energies favour large dipoles more than r²SCAN's do, so it probably exaggerates differences between layers. The slab's free faces can set its gap. The melt's height is fixed by an assumed volume for each oxide, which the added thickness mostly repeats.", "note": "This is one small glass. Its step scatters from glass to glass by 0.6 to 1.2 V, depending on the layer, so only the mean of many is a prediction. A state's shares are as the DFT code divides it among the atoms, and another division would give other shares.", "zero_of_the_shifts": "The blank only adds HfO₂ to HfO₂, which should shift nothing, yet its vacuum step lies 0.26 ± 0.05 V from that of the stack with no layer, for an unknown cause. So the zero of these shifts is unsure by about that much, and those from the blank were mostly more negative than the measured ones.", "threshold_shift_of_all_cells_V": {"mean": -0.391, "standard_error": 0.074, "cells": 128, "mean_from_the_stack_with_no_layer": -0.126}, "r2SCAN": {"vacuum_step_hafnia_less_silica_eV": -2.639, "slab_gap_eV": 2.909, "highest_filled_state_shares": {"O": 0.95, "Si": 0.03, "Hf": 0.0, "Mg": 0.02, "Ca": 0.0}, "lowest_empty_state_shares": {"O": 0.44, "Si": 0.0, "Hf": 0.56, "Mg": 0.0, "Ca": 0.0}, "threshold_shift_V": 1.031, "largest_force_left_eV_per_angstrom": 0.097, "dopants": {"Ca": {"effective_coordination_number": 4.77, "oxygen_bond_angstrom": 2.353, "share_of_its_oxygens_on_Si": 0.58, "share_of_its_oxygens_on_Hf": 0.67}, "Mg": {"effective_coordination_number": 3.67, "oxygen_bond_angstrom": 1.996, "share_of_its_oxygens_on_Si": 0.53, "share_of_its_oxygens_on_Hf": 0.58}}, "Si_O_Si_bridges": 41, "oxygens_on_one_Si": 14, "O_O_bonds": 0}, "structure_from_the_learned_potentials": {"cell_angstrom": [10.5, 10.5, 28.0], "elements": "O O O Si O Si O Si O O O Si Si O Si O Si O O Si O O O Si Si O O O Si Si O Si O Si O Si O Si O Si O O Si O Si O O O O Si O O O O O O O O O O Si O Si O Si O O O O O Si O Hf Hf O Hf O O O O O O Hf O Hf Hf O Hf O Hf O O O O O Hf Hf Hf O O Hf O Hf O O O O Hf Hf O O O Hf O O O Hf O O Hf O O O Hf O O O O O O Hf O Hf O O O Hf O O Hf O O Hf O Mg O Mg O Mg O O O Mg O Ca Ca Mg O O Mg", "tags": "1110100110100011111010010000001110010101011001001011010100111100100011102221121221221211112211121112121211212121221211222122212121112122121212211111111111111111", "positions_angstrom": [[2.577, 5.909, 9.915], [0.107, 2.739, 11.367], [4.629, 0.432, 9.826], [3.048, 6.274, 8.416], [5.556, 5.519, 9.503], [3.704, 4.766, 5.951], [3.866, 1.414, 7.461], [3.52, 10.278, 10.782], [2.663, 0.742, 11.833], [5.513, 8.206, 5.336], [6.216, 3.192, 10.74], [8.765, 9.824, 6.269], [5.03, 0.634, 8.278], [2.208, 0.648, 5.512], [1.854, 10.458, 13.012], [6.733, 3.005, 14.517], [5.647, 7.094, 8.989], [8.372, 1.729, 9.843], [8.156, 2.672, 12.327], [8.962, 6.721, 6.46], [3.631, 5.696, 14.411], [8.94, 5.704, 7.74], [10.147, 10.12, 5.424], [2.124, 5.254, 13.962], [7.987, 1.631, 8.255], [7.657, 6.452, 5.489], [0.04, 3.918, 8.897], [5.44, 9.821, 7.387], [5.764, 9.775, 5.78], [8.961, 4.293, 8.536], [0.902, 0.872, 13.939], [4.578, 9.378, 13.448], [0.905, 1.349, 9.198], [3.611, 1.467, 5.861], [2.461, 5.691, 5.348], [5.701, 4.73, 10.898], [8.666, 0.412, 7.459], [8.216, 2.636, 13.929], [1.766, 6.825, 7.595], [1.036, 10.233, 9.11], [6.324, 6.992, 7.534], [8.294, 4.358, 10.024], [2.726, 4.726, 10.994], [6.371, 1.542, 8.328], [6.106, 6.777, 5.928], [9.108, 9.996, 12.359], [8.414, 3.063, 7.606], [5.112, 5.533, 5.525], [2.42, 9.674, 9.778], [1.471, 6.856, 5.986], [6.527, 7.916, 10.003], [10.384, 9.458, 9.983], [4.819, 0.511, 5.184], [1.865, 5.095, 12.33], [8.879, 8.308, 6.865], [4.235, 4.591, 11.58], [3.632, 4.993, 7.571], [3.628, 3.132, 5.538], [0.971, 6.321, 14.483], [8.345, 1.124, 14.598], [10.087, 9.064, 11.547], [4.269, 9.291, 11.855], [1.202, 9.896, 5.931], [1.726, 8.403, 5.451], [7.828, 2.936, 10.788], [1.096, 9.805, 7.535], [4.09, 7.516, 8.614], [7.354, 10.024, 5.452], [5.666, 10.439, 13.941], [2.299, 3.38, 10.209], [0.77, 2.826, 9.934], [10.402, 6.494, 5.718], [4.055, 9.405, 22.382], [9.312, 9.4, 22.394], [5.202, 0.652, 22.816], [2.555, 2.302, 18.654], [8.041, 6.56, 14.541], [0.276, 2.4, 20.997], [6.728, 2.285, 17.07], [5.527, 5.904, 20.997], [5.198, 4.155, 22.811], [3.58, 0.492, 18.214], [4.051, 5.902, 22.381], [8.058, 2.401, 20.811], [7.521, 9.553, 18.526], [1.393, 0.652, 21.279], [6.848, 4.243, 19.126], [4.342, 7.075, 15.809], [7.286, 9.846, 16.537], [9.414, 5.382, 18.774], [0.279, 9.402, 20.999], [8.053, 5.904, 20.81], [1.253, 0.731, 19.267], [6.169, 7.528, 16.677], [1.39, 4.07, 19.205], [1.388, 7.651, 21.275], [6.487, 0.956, 15.448], [0.136, 9.672, 18.643], [6.656, 5.564, 11.919], [2.762, 0.657, 22.754], [8.099, 7.692, 16.107], [10.455, 7.647, 22.809], [2.478, 5.727, 18.497], [5.198, 7.653, 22.812], [4.209, 7.026, 18.637], [6.739, 7.774, 19.216], [8.016, 0.653, 22.772], [3.225, 8.915, 18.455], [4.052, 2.402, 22.384], [5.355, 5.273, 16.465], [2.801, 5.899, 20.792], [9.808, 8.483, 15.191], [1.389, 4.15, 21.276], [2.807, 9.413, 20.794], [2.587, 6.746, 16.754], [5.533, 9.405, 21.002], [7.843, 2.327, 18.653], [1.769, 3.776, 14.515], [2.758, 4.154, 22.75], [9.31, 2.398, 22.393], [0.273, 5.899, 20.993], [6.632, 0.689, 19.233], [8.013, 7.653, 22.767], [6.643, 4.153, 21.293], [10.455, 4.149, 22.811], [9.2, 8.395, 18.015], [2.805, 2.4, 20.793], [4.886, 7.949, 14.09], [2.759, 7.654, 22.744], [0.416, 5.874, 17.617], [2.984, 0.434, 16.146], [9.382, 3.551, 18.151], [9.307, 5.898, 22.393], [8.111, 6.062, 17.485], [8.012, 4.152, 22.767], [8.062, 9.41, 20.811], [6.101, 6.068, 18.224], [10.459, 0.65, 22.814], [3.944, 9.074, 16.573], [6.647, 0.654, 21.296], [1.057, 9.166, 12.425], [5.532, 2.403, 21.003], [6.642, 7.654, 21.294], [9.534, 3.431, 14.381], [0.594, 2.841, 13.192], [3.061, 9.958, 14.098], [0.866, 7.47, 16.136], [1.556, 7.828, 19.178], [9.663, 10.261, 14.153], [1.482, 9.441, 17.174], [4.497, 1.626, 15.815], [1.802, 1.941, 16.849], [9.808, 7.008, 13.663], [9.101, 0.506, 18.506], [0.323, 3.678, 16.194], [6.17, 5.209, 14.029], [5.043, 3.354, 16.702], [3.651, 3.982, 18.099], [9.543, 7.514, 11.752], [7.73, 7.011, 11.146]]}, "structure_after_r2SCAN": {"cell_angstrom": [10.5, 10.5, 28.0], "elements": "O O O Si O Si O Si O O O Si Si O Si O Si O O Si O O O Si Si O O O Si Si O Si O Si O Si O Si O Si O O Si O Si O O O O Si O O O O O O O O O O Si O Si O Si O O O O O Si O Hf Hf O Hf O O O O O O Hf O Hf Hf O Hf O Hf O O O O O Hf Hf Hf O O Hf O Hf O O O O Hf Hf O O O Hf O O O Hf O O Hf O O O Hf O O O O O O Hf O Hf O O O Hf O O Hf O O Hf O Mg O Mg O Mg O O O Mg O Ca Ca Mg O O Mg", "tags": "1110100110100011111010010000001110010101011001001011010100111100100011102221121221221211112211121112121211212121221211222122212121112122121212211111111111111111", "positions_angstrom": [[2.551, 5.93, 9.906], [0.058, 2.715, 11.368], [4.562, 0.418, 9.808], [3.048, 6.274, 8.416], [5.483, 5.523, 9.49], [3.704, 4.766, 5.951], [3.866, 1.414, 7.461], [3.42, 10.271, 10.727], [2.557, 0.743, 11.781], [5.513, 8.206, 5.336], [6.1, 3.2, 10.631], [8.765, 9.824, 6.269], [5.03, 0.634, 8.278], [2.208, 0.648, 5.512], [1.692, 10.47, 12.922], [6.429, 3.228, 14.308], [5.631, 7.1, 8.972], [8.35, 1.777, 9.837], [8.026, 2.699, 12.248], [8.962, 6.721, 6.46], [3.192, 6.081, 14.282], [8.94, 5.704, 7.74], [10.147, 10.12, 5.424], [1.744, 5.478, 13.859], [7.987, 1.631, 8.255], [7.657, 6.452, 5.489], [0.04, 3.918, 8.897], [5.44, 9.821, 7.387], [5.764, 9.775, 5.78], [8.961, 4.293, 8.536], [0.863, 0.899, 14.0], [4.397, 9.447, 13.354], [0.88, 1.362, 9.191], [3.611, 1.467, 5.861], [2.461, 5.691, 5.348], [5.591, 4.726, 10.874], [8.666, 0.412, 7.459], [7.934, 2.804, 13.836], [1.766, 6.825, 7.595], [0.96, 10.243, 9.085], [6.324, 6.992, 7.534], [8.244, 4.414, 10.009], [2.634, 4.772, 11.002], [6.371, 1.542, 8.328], [6.106, 6.777, 5.928], [8.929, 10.106, 12.277], [8.414, 3.063, 7.606], [5.112, 5.533, 5.525], [2.313, 9.642, 9.766], [1.471, 6.856, 5.986], [6.55, 7.872, 9.985], [10.244, 9.523, 9.915], [4.819, 0.511, 5.184], [1.665, 5.195, 12.239], [8.879, 8.308, 6.865], [4.145, 4.658, 11.639], [3.632, 4.993, 7.571], [3.628, 3.132, 5.538], [0.504, 6.459, 14.328], [8.002, 1.313, 14.558], [9.878, 9.14, 11.464], [4.12, 9.231, 11.775], [1.202, 9.896, 5.931], [1.726, 8.403, 5.451], [7.708, 2.97, 10.724], [1.096, 9.805, 7.535], [4.09, 7.516, 8.614], [7.354, 10.024, 5.452], [5.348, 10.666, 13.733], [2.26, 3.395, 10.254], [0.745, 2.82, 9.944], [10.402, 6.494, 5.718], [3.39, 9.66, 22.209], [8.647, 9.655, 22.221], [4.537, 0.907, 22.643], [1.91, 2.469, 18.452], [7.617, 6.644, 14.519], [-0.389, 2.655, 20.825], [6.105, 2.563, 16.89], [4.862, 6.159, 20.824], [4.533, 4.41, 22.638], [2.951, 0.761, 18.05], [3.386, 6.156, 22.208], [7.393, 2.655, 20.638], [6.851, 9.806, 18.302], [0.728, 0.907, 21.107], [6.148, 4.421, 18.983], [3.89, 7.36, 15.744], [6.705, 10.134, 16.332], [8.994, 5.574, 18.632], [-0.386, 9.657, 20.826], [7.388, 6.158, 20.638], [0.585, 0.988, 19.092], [5.695, 7.802, 16.657], [0.674, 4.396, 19.038], [0.723, 7.906, 21.103], [6.027, 1.26, 15.24], [-0.497, 9.911, 18.448], [6.601, 5.509, 11.875], [2.097, 0.912, 22.582], [7.591, 7.87, 15.998], [9.79, 7.901, 22.636], [1.92, 5.974, 18.323], [4.533, 7.907, 22.64], [3.607, 7.282, 18.512], [6.107, 8.05, 19.093], [7.351, 0.907, 22.6], [2.59, 9.163, 18.277], [3.388, 2.656, 22.211], [4.801, 5.538, 16.408], [2.136, 6.153, 20.62], [9.32, 8.646, 15.074], [0.724, 4.405, 21.104], [2.142, 9.668, 20.621], [2.068, 7.051, 16.616], [4.868, 9.66, 20.83], [7.219, 2.57, 18.472], [1.495, 4.01, 14.494], [2.093, 4.408, 22.577], [8.645, 2.652, 22.221], [-0.392, 6.154, 20.821], [5.983, 0.935, 19.053], [7.348, 7.908, 22.594], [5.978, 4.408, 21.12], [9.79, 4.404, 22.639], [8.565, 8.661, 17.842], [2.14, 2.655, 20.62], [4.826, 8.092, 14.091], [2.094, 7.909, 22.572], [-0.139, 6.136, 17.362], [2.412, 0.658, 15.878], [8.772, 3.782, 17.97], [8.642, 6.153, 22.22], [7.582, 6.287, 17.462], [7.347, 4.406, 22.594], [7.397, 9.665, 20.638], [5.587, 6.298, 18.155], [9.794, 0.904, 22.641], [3.431, 9.34, 16.467], [5.982, 0.908, 21.124], [0.837, 9.236, 12.349], [4.867, 2.657, 20.83], [5.978, 7.908, 21.121], [9.267, 3.574, 14.276], [0.399, 2.955, 13.196], [2.849, 9.894, 13.991], [0.366, 7.677, 15.948], [0.89, 8.084, 19.01], [9.303, 10.42, 14.091], [0.897, 9.692, 17.0], [3.948, 1.828, 15.58], [1.204, 2.158, 16.645], [9.317, 7.146, 13.578], [8.448, 0.746, 18.341], [-0.1, 4.014, 16.076], [5.697, 5.498, 13.858], [4.393, 3.598, 16.563], [2.95, 4.204, 17.902], [9.338, 7.59, 11.658], [7.777, 6.732, 10.855]]}, "run_times": ["melt and quench of 2 cells with the learned potential PET-MAD, 64 runs (160 atoms): 2,763 to 6,867 s each on 4 vCPUs (AMD EPYC).", "r²SCAN relaxation, 128 runs (160 atoms): 96 to 1,149 s each on 16 vCPUs (AMD EPYC, Intel Xeon).", "HSE06 single point, 4 runs (160 atoms): 396 to 776 s each on 16 vCPUs (AMD EPYC, Intel Xeon)."]}